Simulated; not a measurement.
{"formula": "GaTe", "space_group": "C2/m", "property": "point defect", "of": {"defect": "Br on Te's site", "site": ["Te", "4i", 0.0409, 0, 0.3253]}, "method": {"name": "HSE06 supercell at one k-point, with the atoms held where r²SCAN+rVV10 left them after a search in PBEsol, and corrected for its size", "program": "VASP 6.6.1, with our DFT code for the band gap and the permittivities, and pydefect 0.10.1 for the correction", "known_error": "Twenty donors' levels were 0.13 eV from measured ones on average, but the eight deeper than 0.1 eV were 0.3 off and the worst 1.2."}, "notes": ["Only the nearest neighbours are listed, so longer bonds may be left out.", "The remaining notes are on the crystal's structure and ground state.", "The gap in r²SCAN+rVV10 is typically 20 to 30% too narrow, by our tests."], "structure": {"cell": {"a": 17.595, "b": 4.084, "c": 10.543, "beta": 105.3}, "sites": [["Ga", "4i", 0.0629, 0, 0.0824], ["Ga", "4i", 0.2604, 0, 0.6986], ["Ga", "4i", 0.3623, 0, 0.583], ["Te", "4i", 0.0409, 0, 0.3253], ["Te", "4i", 0.3395, 0, 0.3249], ["Te", "4i", 0.345, 0, 0.9482]], "relaxed_in": "r²SCAN+rVV10", "starting_structure": "a measured one from the Crystallography Open Database"}, "values": {"host_band_gap_eV": 1.68, "stable_charges": [1, -1], "transition_levels": [{"charges": "+1/-1", "above_valence_band_eV": 1.17, "below_conduction_band_eV": 0.51}]}, "ground_state": {"method": "r²SCAN+rVV10", "program": "our DFT code", "energy_above_hull_meV_per_atom": 0, "magnetic_order": "none"}, "notes_on_the_results": {"notes": ["Charges from +1 to −1 were calculated, in a supercell of 48 atoms whose images lie 10.7 Å apart. There, at one mean-value k-point, away from Γ, VASP relaxed twelve defect structures with PBEsol, and then, with r²SCAN+rVV10, the best at each charge that the defect held. A relaxation stops, often at its first step in the second functional, once it is predicted to gain under 4 meV more in the first or 8 meV in the second, and that gain is counted. One that runs out of steps may have up to 50 meV left. The size correction (after Kumagai and Oba) uses a static permittivity of 7.7 to 12.3 by axis. Of three sites it is on the one that is lowest at a charge of +1, by 0.01 and 0.07 eV in PBEsol. Its other charges were started only there, and on another site its levels may differ.", "VASP then ran HSE06 on three of the defect's structures and on the perfect cell, with the atoms held. Those are the states that were stable in r²SCAN or might become so, and the hybrid hasn't tested any other charge. The valence-band top is the perfect cell's highest level, moved by r²SCAN's step from its k-point to the true top, and the gap of 1.7 eV is HSE06's by our DFT code. These values leave out spin–orbit coupling, which narrows the ground state's gap by 0.05 eV.", "As the Fermi level rises through the gap, the defect's charge goes from +1 to −1. (+1/−1) lies 1.17 eV above the valence-band top and 0.51 eV below the conduction-band bottom. It takes more than one electron at once (negative U), and there the charge 0 lies 0.23 eV higher.", "Counting from the valence-band top, the study from r²SCAN+rVV10's energies, in the same gap, has (+1/−1) at 1.04 eV.", "At a charge of +1, it has 3 Ga at 2.64 to 2.81 Å, where Te had 3 Ga at 2.68 Å, and lies 0.4 Å off the site. At a charge of −1, it has 2 Ga at 2.47 to 2.92 Å, where Te had 3 Ga at 2.68 Å (of which 1 Ga is now 3.32 Å away), and lies 1.0 Å off the site, and one Ga atom has moved 0.8 Å off its site."]}, "run_times": {"this_property": ["Our DFT code, r²SCAN single point, 2 runs (12 atoms): 7 s (36 k-points) and 12 s (120 k-points) on 4 vCPUs (AMD EPYC).", "Our DFT code, r²SCAN single point with band energies (12 atoms, 36 k-points, bands at 63 k-points): 13 s on 16 vCPUs (AMD EPYC).", "Our DFT code, r²SCAN single point with band energies, 4 runs (12 atoms): from 7 s (36 k-points, bands at 11 k-points) to 15 s (60 k-points, bands at 4 k-points) on 4 vCPUs (AMD EPYC), summing to 44 s.", "Our DFT code, HSE06 single point with band energies (12 atoms, 60 k-points, bands at 5 k-points): 2.7 min on 32 vCPUs (AMD EPYC).", "Our DFT code, r²SCAN DFPT Γ-point phonons, permittivity and Born charges with their ground state (12 atoms, 60 k-points, further k-points of its own for the field's response): 3.0 min on 16 vCPUs (AMD EPYC).", "pydefect, finite-size charge corrections, 13 runs: 2 to 4 s each on 4 vCPUs (AMD EPYC), summing to 34 s.", "Its runs, timed or not, include those on the perfect crystal, and the semilocal search for the defect's structures."]}}